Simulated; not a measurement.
{"formula": "RbNa4Ag3F12", "space_group": "Im-3", "property": "band gap", "method": {"name": "HSE06, without phonons or spin–orbit coupling", "program": "dft", "known_error": "In our tests HSE06 and r²SCAN disagreed on which magnets are half-metals, as on Co₂MnSi and Co₂FeSi, and we have no test of one spin's gap against measurement."}, "notes": ["HSE06 exaggerates a metal's splitting of the spins, and can make a half-metal of one that really has no such gap, or no moments.", "The calculation keeps the crystal's symmetry, so it could miss a gap that needs orbitals or charges to order, or atoms to pair.", "The remaining notes are on the crystal's structure and ground state.", "Without a U, r²SCAN can turn an insulating oxide or halide with moments into a metal.", "r²SCAN can give a metal moments that are too large, or that the real one lacks, and can choose the wrong order."], "caution": "The crystal's structure or ground state is in some doubt; see the notes after the results.", "structure": {"cell": {"a": 8.277}, "sites": [["Rb", "2a", 0, 0, 0], ["Na", "8c", 0.25, 0.25, 0.25], ["Ag", "6b", 0, 0.5, 0.5], ["F", "24g", 0, 0.1694, 0.3227]], "relaxed_in": "r²SCAN", "starting_structure": "a calculated one from the Alexandria database"}, "values": {"band_gap_eV": 0.0, "gap_of_one_spin_eV": 4.05, "sizes_of_the_largest_moments_within_atomic_spheres_μB": {"Ag": 0.41}}, "ground_state": {"method": "r²SCAN", "program": "dft", "energy_above_hull_meV_per_atom": 3, "band_gap_eV": 0.0, "magnetic_order": "ferromagnetic", "kind_of_order_is_decided_in_this_method": false}, "notes_on_the_results": {"notes": ["The bands touch, cross or nearly do, so any gap is under 0.05 eV.", "The band edges aren't followed once the gap has closed, so how far the bands overlap or have crossed is unknown.", "It is a half-metal in HSE06: the minority spin has a gap of 4.05 eV, with the Fermi level about 1.9 eV above the gap's lower edge.", "In r²SCAN it is a half-metal too.", "The remaining notes are on the crystal's structure and ground state.", "The magnetic order is undecided, since the lowest states are too close to rank with confidence.", "The ground state's Fermi level lies less than 0.1 eV above a gap of about 1.3 eV, with 2 electrons between them for every 20 atoms, and less than 0.1 eV below a gap of about 0.9 eV, with 1 hole between them for every 20 atoms."]}, "run_times": {"this_property": ["HSE06 single point with band energies (20 atoms, 4×4×4 k-mesh, bands at 2 k-points, spin-polarised): 1.9 min on 16 vCPUs (Intel Xeon).", "HSE06 single point with band energies (20 atoms, 4×4×4 k-mesh, bands at 2 k-points, spin-polarised): 80 s on 32 vCPUs (Intel Xeon).", "PBEsol+U single point, 2 runs (20 atoms, 2×2×2 k-mesh, spin-polarised): 4 to 6 s each on 4 vCPUs (Intel Xeon).", "PBEsol+U search for the lowest filling of the orbitals (20 atoms, 2×2×2 k-mesh, spin-polarised, light settings): 27 s on 4 vCPUs (Intel Xeon).", "Together these used 75 vCPU-minutes."]}}